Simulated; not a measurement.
{"formula": "FeCo2", "space_group": "C2/m", "property": "magnetic ground state among collinear orders", "method": {"name": "r²SCAN", "program": "dft", "known_error": "On metals of V to Ni other than oxides and halides in our tests, it told rightly whether a magnet has a net moment or is an antiferromagnet in 82 of 96, made strong magnets' net moments 14% too large on average, and gave moments to 13 of 22 that have no magnetic order. Its competing phases and elements may have used any of our builds. Put on one zero, their energies agreed within 0.13 meV per atom in nine of ten, but about one magnetic run in fifty ended in another state."}, "notes": ["The moments are spins alone, and a site's is that within a sphere whose radius is about 0.4 of its atom's shortest bond.", "A label such as Co1 counts that element's sites, in the structure's order.", "Moments that are too large can reverse the polarisation's sign, as they do in iron.", "r²SCAN puts the magnetic metals Cr, Fe and Co too low in energy beside many of their compounds, so one that has been made can seem unstable, most of all where that element is among its competing phases.", "In our tests r²SCAN made most magnetic metals' net moments too large, a few by over half. A weak moment can be several times too large, and even a large one may not be real."], "caution": "Some of these results are doubtful; see the notes after them.", "structure": {"cell": {"a": 8.487, "b": 3.982, "c": 4.897, "beta": 125.28}, "sites": [["Fe", "4i", 0.1691, 0, 0.0868], ["Co", "4i", 0.1661, 0, 0.5833], ["Co", "4i", 0.4981, 0, 0.2482]], "relaxed_in": "r²SCAN", "starting_structure": "a calculated one from the Alexandria database"}, "values": {"magnetic_order": "ferromagnetic", "kind_of_order_is_decided_in_this_method": true, "net_moment_μB_per_formula_unit": 6.64, "magnetisation_T": 2.29, "site_moments_μB": {"Fe": 2.97, "Co1": 1.99, "Co2": 2.03}, "spin_polarisation_at_fermi_level_percent": -61, "list_of_orders": [{"order": "parallel spins", "energy_meV_per_magnetic_atom": 0}, {"order": "spins opposed in none of the Co2–Fe pairs at 2.42 Å, none of the Co1–Co1 pairs at 2.44 Å, 1/4 of the Co1–Fe pairs at 2.44 Å and none of the Co2–Fe pairs at 2.45 Å", "energy_meV_per_magnetic_atom": 220}, {"order": "spins opposed in all of the Co2–Fe pairs at 2.42 Å, all of the Co1–Co1 pairs at 2.44 Å, 1/4 of the Co1–Fe pairs at 2.44 Å and none of the Co2–Fe pairs at 2.45 Å", "energy_meV_per_magnetic_atom": 249}, {"order": "Co opposed to Fe (spins opposed in all of the Co2–Fe pairs at 2.42 Å, none of the Co1–Co1 pairs at 2.44 Å, all of the Co1–Fe pairs at 2.44 Å and all of the Co2–Fe pairs at 2.45 Å) (1.5 to 1.7 μB on Co)", "energy_meV_per_magnetic_atom": 504}]}, "ground_state": {"method": "r²SCAN", "program": "dft", "energy_above_hull_meV_per_atom": 27}, "notes_on_the_results": {"notes": ["By their coarse meshes of k-points, the list's energies can be several meV off.", "The polarisation is averaged over about 0.1 eV, and is negative since it favours the minority spin.", "Another structure of this formula, one from Alexandria in space group P4/mmm, lies 16 meV per atom below the crystal.", "This is the lowest state found from 35 collinear starts. The list's distances and energies, per Fe or Co atom, are from rougher runs with fewer k-points, on the structure relaxed from parallel spins. With the two compared states relaxed and with the full k-points, the best other state lies 207 meV per Fe or Co atom higher. The list leaves out further states, from +251 up."]}}